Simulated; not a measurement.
{"formula": "C6H10O5", "space_group": "C2", "property": "relaxed structure and formation energy", "method": {"name": "r²SCAN+rVV10", "program": "dft", "known_error": "On molecular and organic crystals with hydrogen in our tests, none with a Hubbard U, it put 14 formation energies 0.1 eV per atom below their measured enthalpies, and made volumes 5% too small, on average. Its competing phases and elements may have used any of our builds. Put on one zero, their energies agreed within 0.13 meV per atom in nine of ten, but about one magnetic run in fifty ended in another state."}, "notes": ["The hull is built from a list of measured and predicted phases of these elements, in the same method. Most of those were relaxed by a learned potential and then loosely by DFT, which in a few left the potential's cell as it was.", "The formation energy leaves out zero-point energy, which matters with so much hydrogen.", "The cohesive energy is relative to free atoms, and not to free molecules.", "An organic compound can lie far above the hull and still keep, since its bonds change only over high barriers.", "The groups are judged by their atoms' distances, and leave out bonds to metals.", "A label such as C1 counts that element's sites, in the structure's order.", "The formation energy is relative to graphite, H₂ molecules and O₂ molecules.", "Our list of phases has no other structure of this formula, so none was compared.", "In a crystal of molecules, the gap in r²SCAN+rVV10 was typically 35 to 45% narrower than by G₀W₀ in our tests."], "values": {"formation_energy_eV_per_atom": -0.562, "energy_above_hull_meV_per_atom": 200, "cohesive_energy_eV_per_atom": 4.56, "band_gap_eV": 4.66, "gap_is_direct": true, "least_direct_gap_eV": 4.66, "density_g_per_cm3": 1.63, "volume_Å3_per_atom": 7.88, "magnetic_order": "none", "covalent_groups_of_non_metals_per_formula_unit": {"C6H10O5": 1}, "dimensions_of_bonding": 0, "is_polar": true, "nearest_neighbours_Å": {"H–O": 0.99, "C–H": 1.09, "C–O": 1.21}, "neighbours": {"C1": "2 H at 1.09 and 1.10 Å (108° apart), 1 O at 1.43 Å and 1 C at 1.51 Å (O–C–C 110°)", "C2": "1 O at 1.43 Å and 3 C (1 at 1.51 and 2 at 1.53 Å)", "C3 and C5": "1 H at 1.09 Å, 1 O at 1.41 to 1.46 Å and 2 C at 1.51 to 1.54 Å", "C4": "3 H at 1.09 Å and 1 C at 1.51 Å", "C6": "2 O at 1.21 and 1.35 Å (122° apart) and 1 C at 1.53 Å", "H1, H2 and H3": "1 O at 0.99 Å, facing 1 O at 1.66 to 1.72 Å (O–H···O 159 to 167°)", "H4, H5, H6, H7, H8, H9 and H10": "1 C at 1.09 to 1.10 Å", "O1, O2 and O3": "1 H at 0.99 Å and 1 C at 1.41 to 1.43 Å", "O4": "2 C at 1.35 and 1.46 Å (112° apart)", "O5": "1 C at 1.21 Å"}, "lowest_mixture_of_other_formulas": [{"formula": "H2O", "space_group": "R-3", "share_of_atoms": 0.714, "formation_energy_eV_per_atom": -1.067, "structure_is_from": "the Materials Project"}, {"formula": "C", "share_of_atoms": 0.286}], "energy_above_that_mixture_meV_per_atom": 200}, "measured": ["Measured at 120 K: a = 18.668 Å, b = 5.828 Å, c = 6.394 Å and β = 92.22° (Punzo et al., Acta Crystallographica E, 2006; COD 2207714). The relaxed volume is 4.8% smaller. In the measured cell, the relaxed fractional coordinates put every atom but H within 0.06 Å of its measured place, and every H within 0.24 Å. A measured place of H is often rough, above all where it was found with X-rays, which hardly see H and put it too near the atom that it is bonded to.", "Measured: volume 8.28 Å³/atom (120 K, diffraction)."], "structure": {"cell": {"a": 18.369, "b": 5.727, "c": 6.3, "beta": 92.66}, "sites": [["C", "4c", 0.1117, 0, 0.1983], ["C", "4c", 0.1256, 0.6581, 0.6285], ["C", "4c", 0.1267, 0.6012, 0.3905], ["C", "4c", 0.1304, 0.4492, 0.7739], ["C", "4c", 0.1624, 0.8157, 0.2905], ["C", "4c", 0.1908, 0.8244, 0.6549], ["H", "4c", 0.0197, 0.643, 0.314], ["H", "4c", 0.057, 0.9208, 0.5805], ["H", "4c", 0.0541, 0.2461, 0.3326], ["H", "4c", 0.0825, 0.3387, 0.745], ["H", "4c", 0.0815, 0.9257, 0.0601], ["H", "4c", 0.1318, 0.5062, 0.939], ["H", "4c", 0.1446, 0.1451, 0.143], ["H", "4c", 0.164, 0.4548, 0.3737], ["H", "4c", 0.179, 0.3462, 0.7471], ["H", "4c", 0.1994, 0.7637, 0.1687], ["O", "4c", 0.0598, 0.5321, 0.292], ["O", "4c", 0.0624, 0.788, 0.68], ["O", "4c", 0.0632, 0.0779, 0.3538], ["O", "4c", 0.2075, 0.914, 0.4655], ["O", "4c", 0.2233, 0.8821, 0.8172]], "relaxed_in": "r²SCAN+rVV10", "before_relaxation": {"source": "a measured one from the Crystallography Open Database", "space_group": "C2", "cell": {"a": 18.668, "b": 5.828, "c": 6.394, "beta": 92.22}, "sites": [["C", "4c", 0.1125, 0, 0.2004], ["C", "4c", 0.1253, 0.6649, 0.6275], ["C", "4c", 0.1275, 0.607, 0.3931], ["C", "4c", 0.1308, 0.459, 0.7718], ["C", "4c", 0.1621, 0.8187, 0.2924], ["C", "4c", 0.1891, 0.83, 0.6526], ["H", "4c", 0.0301, 0.6393, 0.3159], ["H", "4c", 0.0535, 0.8892, 0.5935], ["H", "4c", 0.061, 0.2278, 0.345], ["H", "4c", 0.0871, 0.3673, 0.7458], ["H", "4c", 0.0877, 0.9341, 0.0787], ["H", "4c", 0.1312, 0.515, 0.9153], ["H", "4c", 0.1421, 0.1274, 0.1576], ["H", "4c", 0.1625, 0.4837, 0.3726], ["H", "4c", 0.1729, 0.3696, 0.748], ["H", "4c", 0.1924, 0.7635, 0.1831], ["O", "4c", 0.0617, 0.5356, 0.2962], ["O", "4c", 0.0622, 0.7891, 0.6789], ["O", "4c", 0.0642, 0.0783, 0.3538], ["O", "4c", 0.2064, 0.9166, 0.4644], ["O", "4c", 0.2208, 0.8873, 0.8115]]}}, "notes_on_the_results": {"notes": ["DFT reaches this structure both by itself and after a learned potential has taken the relaxation's first steps. No distortion of lower symmetry was looked for, except any that an order of spins or orbitals brings, so the crystal may be unstable against one.", "The strongest bonds, judged by their lengths, form separate C₆H₁₀O₅ groups, and the shortest contact between those is H–O at 1.66 Å. Between atoms other than H it is O–O at 2.63 Å.", "The relaxed crystal is itself among the listed phases, and the Materials Project or the COD lists a sample in its space group.", "No moments survive from a start with parallel spins.", "The band gap is direct, at the zone-boundary point k = (0, 0, 0.5). Here k is in the reciprocal axes of the conventional cell."]}, "run_times": {"relaxation_and_ground_state": ["The learned potential PET-MAD, first guess at the structure, which DFT may not use (42 atoms): 22 s on 4 vCPUs (AMD EPYC).", "r²SCAN+rVV10 single point, 2 runs (42 atoms, spin-polarised): 15 s (32 k-points) and 19 s (30 k-points) on 16 vCPUs (Intel Xeon).", "r²SCAN+rVV10 relaxation, 4 runs (42 atoms): from 5 s (32 k-points, 2 steps) to 75 s (30 k-points, 14 steps) on 16 vCPUs, summing to 1.9 min.", "r²SCAN+rVV10 single point with band energies, 3 runs (42 atoms, 32 k-points): from 10 s (bands at 75 k-points) to 28 s (bands at 22 k-points) on 16 vCPUs, summing to 51 s.", "Together these used 54 vCPU-minutes."]}}